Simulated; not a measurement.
{"formula": "CaMn5Cl12", "space_group": "C2/m", "property": "a calculation that gave no result", "of": {"calculation": "magnetocrystalline anisotropy", "settings": {"functional": "r2SCAN", "self-consistent": false}}, "method": {"name": "magnetocrystalline anisotropy, for the crystal as relaxed in r²SCAN+U+rVV10 (U = 1.7 eV on Mn)", "program": "dft"}, "notes": ["The remaining notes are on the crystal's structure and ground state.", "In our tests on five chlorides and bromides, the gap in r²SCAN with a U was up to 1.5 eV too narrow.", "r²SCAN+U+rVV10 can choose the wrong magnetic order, or give one to a crystal that really has none."], "caution": "The crystal's structure or ground state is in some doubt; see the notes after the results.", "structure": {"cell": {"a": 6.492, "b": 11.245, "c": 11.813, "beta": 100.55}, "sites": [["Ca", "2a", 0, 0, 0], ["Mn", "2d", 0, 0.5, 0.5], ["Mn", "4g", 0, 0.3334, 0], ["Mn", "4h", 0, 0.1666, 0.5], ["Cl", "4i", 0.1268, 0, 0.3816], ["Cl", "4i", 0.3124, 0, 0.8769], ["Cl", "8j", 0.1279, 0.3336, 0.3829], ["Cl", "8j", 0.2177, 0.1767, 0.1232]], "relaxed_in": "r²SCAN+U+rVV10 (U = 1.7 eV on Mn)", "starting_structure": "a calculated one from the Alexandria database"}, "ground_state": {"method": "r²SCAN+U+rVV10", "program": "dft", "energy_above_hull_meV_per_atom": 12, "magnetic_order": "ferrimagnetic", "kind_of_order_is_decided_in_this_method": false}, "notes_on_the_results": {"notes": ["The anisotropy is not settled, since the spins' response to spin–orbit coupling comes out unstable. An unstable response may be the method's fault, or the calculated collinear order may be no minimum.", "The remaining notes are on the crystal's structure and ground state.", "The magnetic order is undecided, since the lowest states are too close to rank with confidence."]}, "run_times": {"this_calculation": ["r²SCAN single point with force-theorem magnetic anisotropy, stopped by an error, 3 runs (18 atoms, 24 k-points, spin-polarised): 28 to 83 s each on 16 vCPUs, summing to 3.0 min."]}}